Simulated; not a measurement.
{"formula": "Na4InIr3S8", "space_group": "R-3m", "property": "spin–orbit splittings at the band edges", "method": {"name": "r²SCAN with spin–orbit coupling", "program": "dft", "known_error": "In our tests on 11 semiconductors with no atom heavier than tellurium, r²SCAN's split-off energies were typically 5% under the measured ones (in Carrier and Wei, arXiv:cond-mat/0403409), while its gaps are usually too narrow, and its spin splittings have had only one test against measurement (Sakano et al., arXiv:1205.3005)."}, "notes": ["The bands, and so the gap, were made self-consistent with spin–orbit coupling, with no atom moved.", "The crystal has an inversion, which with time reversal keeps every level twofold, so no band's spins are split.", "Coordinates of k are in the reciprocal axes of the conventional cell.", "The remaining notes are on the crystal's structure and ground state.", "The gap in r²SCAN is typically 20 to 30% too narrow, by our tests."], "structure": {"cell": {"a": 7.369, "c": 18.944}, "sites": [["Na", "3a", 0, 0, 0], ["Na", "9e", 0.5, 0, 0], ["In", "3b", 0, 0, 0.5], ["Ir", "9d", 0.5, 0, 0.5], ["S", "6c", 0, 0, 0.2278], ["S", "18h", 0.1556, 0.8444, 0.1002]], "relaxed_in": "r²SCAN", "starting_structure": "a calculated one from the Alexandria database"}, "values": {"r²SCAN_gap_without_the_coupling_eV": 1.4, "r²SCAN_gap_with_the_coupling_eV": 1.4, "valence_top_at": "zone-boundary point k = (0, 0.5, 1)", "conduction_bottom_at": "zone-boundary point k = (0, 0.5, 1)", "valence_spin_splitting_meV": 0, "valence_spin_splitting_coefficient_α_eV_Å": 0, "conduction_spin_splitting_meV": 0, "conduction_spin_splitting_coefficient_α_eV_Å": 0}, "ground_state": {"method": "r²SCAN", "program": "dft", "energy_above_hull_meV_per_atom": 28, "magnetic_order": "none"}, "notes_on_the_results": {"notes": ["Without the coupling, neither edge is a threefold level that lies clear of the other bands, so no split-off energy is given."]}, "run_times": {"this_property": ["r²SCAN+SOC single point with band energies (16 atoms, 3×3×3 k-mesh, with a search for the band edges over many further k-points): 12 s on 16 vCPUs (Intel Xeon)."]}}